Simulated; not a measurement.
{"title": "The residual resistivity of Ni3Al (L12) with Ni on sites of Al, 5.8 for each 100 of all its sites, which is 23% of its Al sites", "composition, at.%": {"Al": 19.2, "Ni": 80.8}, "the perfect crystal": "Ni3Al (L12), Pm-3m (221)", "series": ["The residual resistivity of Ni3Al (L12) with Ni on sites of Al", "The residual resistivity of Ni3Al (L12) with defects, about 6 for each 100 of all the crystal's sites", "The residual resistivity of aluminides with the other element on sites of Al, about 6 for each 100 of all the crystal's sites"], "method": "The Kubo–Greenwood formula, summed by our own script on the levels and velocities of plane-wave PAW DFT in VASP 6.6.1, in PBEsol, r²SCAN and LDA, all on structures that PBEsol relaxed at 400 eV on 2×2×2 k-points. Each method has one self-consistent run on each cell, on 8 other inequivalent k-points, at 400 eV, with a Gaussian smearing of 0.1 eV and the PBE PAW datasets Al and Ni. The moments are collinear and began parallel, but were free to turn over, and no other magnetic order was tried. Each spin's resistivity is fitted alone, and the two are combined in parallel, as if no spin flipped. PBEsol comes first, since r²SCAN tends to overestimate metals' moments. Since weak moments are easily lost, each run's charge first settled without spin, and moments of 0.4 μB on each Ni then had 20 steps of plain mixing, before Pulay's. The atoms' relaxation lacked that care, and may have had smaller moments or none. A periodic cell conducts perfectly by itself, so each one's conductivity, as a mean over directions, was summed with an added scattering rate η of 0.1 to 0.5 eV (a Lorentzian's half width), and fitted to 1/(ρ + aη) + cη. The result is the cells' mean ρ, and the extrapolation is our own. The atoms are at rest, so it leaves out phonons, as well as grain boundaries, surfaces, spin–orbit coupling and localisation beyond the cell.", "structures found by": "Three supercells of different shapes each had 52 Al and 156 Ni sites. In each, 12 random Al atoms were replaced by Ni. Each cell was shaken and relaxed on the learned potential PET-MAD, and PBEsol then relaxed its atoms and its cell. The disorder is frozen in, and wasn't annealed. We didn't calculate whether the crystal would hold so much, or would hold it in this form, so a real film may instead have other defects, clusters or a second phase.", "our tests": "We compared about 680 of our results with about 3 defects for each 100 sites, in PBEsol, with the dilute limit by another method and program, which they needn't match exactly. In hosts with ample carriers, about 530 defects with no spin gave a median of 0.99 times that limit, with four fifths between 0.78 and 1.22 times, and all between 0.3 and 2.5. Another 70 weak scatterers, whose limit is under 5 µΩ·cm, gave 0.8 to 2.3 times, and 34 that were run with spin 0.2 to 1.9. In semimetals and other hosts with few carriers, 46 gave 0.1 to 3.3 times. That leaves out the cases that we call unresolved and ten whose guests lay in another place, and no larger amount was compared. The functionals share these errors, so their spread is no bound on them.", "lab check": "This method narrowly passed its lab check on crystals. r²SCAN (or PBEsol, for three with moments) was off by a factor of 1.32 on average, where our limit for passing is 1.35, against the measured residual resistivities of 21 crystals with 2 to 26% of vacancies or solutes. It gave 0.6 to 1.3 times the measured value, but 3.5 times for one nitride whose perfect crystal is unstable. It put in the right order all ten pairs that differ only in amount, and whose measured values differ by over 20%. None had interstitials or exchanged atoms, and none was of NiAl, TiN, Ru, Mo, Rh or Ir.", "doubts": ["Its moments began parallel, and its electrons' spins never flip. Unaligned moments or spin–orbit coupling could raise the value. r²SCAN tends to overestimate metals' moments.", "Some of these results are doubtful; see the notes after them."], "results": {"PBEsol": {"the same for each spin alone, along the starting moments and against them, as a mean over the cells with spin, µΩ·cm": [74, 85], "the same for the perfect crystal, which should give zero, µΩ·cm": 3.1, "states at the Fermi level, per eV and atom": 1.1, "the perfect crystal's states there": 0.9, "mean and largest size of an atom's moment, μB": [0.27, 0.64], "each cell's net moment and the sum of its atoms' moments' sizes, μB": [[55.1, 55.9], [55.8, 56.6], [53.9, 54.7]]}}, "the methods' range, as % of their mean": 47, "the resistivity over the number of defects for each 100 of all the sites, µΩ·cm": {"PBEsol": 6.9}, "the relaxed cells, in PBEsol": {"density, g/cm³": 8.13, "the perfect crystal's density, g/cm³": 7.77, "swelling over the perfect crystal with as many sites, % by volume (unsure by 0.5 points or more)": -1.1, "the largest principal strain of any cell against the perfect crystal, at equal volumes, % (unsure by up to 2 points)": 0.0, "rms move of the atoms from their sites, Å": 0.02, "shortest and typical distance from an atom of the first element to the nearest of the second, Å": {"Al–Al": [3.47, 3.49], "Al–Ni": [2.46, 2.47], "Ni–Ni": [2.43, 2.45]}}, "the first cell": {"vectors, Å": [[-0.002, -10.509, -7.005], [0.0, -7.006, 10.507], [-14.0, -0.001, -0.001]], "atoms, Å": [["Al", -10.5, -14.01, 0.01], ["Al", -10.49, -14.02, 3.49], ["Al", -10.49, -10.5, -3.5], ["Al", -10.49, -10.52, 0.0], ["Al", -10.48, -10.5, 3.51], ["Al", -10.51, -10.52, 7.01], ["Al", -10.49, -7.0, -3.51], ["Al", -10.51, -7.01, 3.51], ["Al", -10.49, -3.5, -0.02], ["Al", -10.5, -3.52, 3.5], ["Al", -10.5, 0.0, 0.0], ["Al", -7.0, -10.52, -3.51], ["Al", -6.99, -10.49, 0.0], ["Al", -7.0, -10.52, 3.5], ["Al", -7.0, -7.0, 0.0], ["Al", -6.99, -7.0, 7.02], ["Al", -7.01, -3.52, 0.0], ["Al", -7.0, -3.49, 3.5], ["Al", -6.99, -7.0, 10.5], ["Al", -3.5, -14.0, 0.0], ["Al", -3.51, -10.52, 0.0], ["Al", -3.49, -10.51, 7.01], ["Al", -3.51, -7.0, -3.51], ["Al", -3.51, -7.01, 0.0], ["Al", -3.49, -7.0, 3.51], ["Al", -3.52, -7.01, 7.0], ["Al", -3.51, -3.5, 0.0], ["Al", -3.51, -3.51, 3.5], ["Al", -3.5, -7.02, 10.5], ["Al", -0.01, -14.01, 0.01], ["Al", 0.0, -14.01, 3.5], ["Al", -14.0, -10.52, -3.51], ["Al", -0.01, -10.5, 0.0], ["Al", 0.0, -10.51, 3.51], ["Al", 0.0, -10.51, 6.99], ["Al", -0.01, -7.01, -3.5], ["Al", -0.01, -7.01, 0.0], ["Al", -14.0, -7.01, 3.49], ["Al", 0.0, -3.5, 3.51], ["Al", -0.01, -17.51, 3.51], ["Ni", -10.49, -12.26, 1.75], ["Ni", -8.72, -14.01, 1.75], ["Ni", -8.72, -12.28, 0.0], ["Ni", -10.49, -12.26, 5.25], ["Ni", -8.71, -14.01, 5.25], ["Ni", -8.72, -12.28, 3.5], ["Ni", -10.49, -8.74, -1.74], ["Ni", -8.74, -10.51, -1.75], ["Ni", -8.72, -8.74, -3.51], ["Ni", -10.49, -8.74, 1.74], ["Ni", -8.74, -10.51, 1.75], ["Ni", -8.75, -8.74, 0.0], ["Ni", -10.49, -8.74, 5.28], ["Ni", -8.73, -10.51, 5.27], ["Ni", -8.73, -8.74, 3.51], ["Ni", -10.49, -8.74, 8.73], ["Ni", -8.73, -3.51, -1.78], ["Ni", -8.74, -8.76, 7.01], ["Ni", -10.49, -5.27, -1.75], ["Ni", -8.74, -7.0, -1.76], ["Ni", -8.72, -12.26, 7.0], ["Ni", -10.49, -7.0, 0.0], ["Ni", -10.5, -5.27, 1.73], ["Ni", -8.75, -7.0, 1.76], ["Ni", -8.76, -5.27, -0.01], ["Ni", -10.49, -5.28, 5.28], ["Ni", -8.74, -7.01, 5.26], ["Ni", -8.73, -5.27, 3.51], ["Ni", -10.48, -7.01, 7.0], ["Ni", -10.49, -15.78, 1.73], ["Ni", -8.75, -7.0, 8.74], ["Ni", -8.74, -5.25, 7.01], ["Ni", -10.49, -1.75, 1.75], ["Ni", -8.75, -3.51, 1.75], ["Ni", -8.74, -1.75, -0.01], ["Ni", -10.49, -12.27, -1.75], ["Ni", -8.73, -14.02, -1.74], ["Ni", -8.75, -12.26, -3.5], ["Ni", -10.49, -8.75, -5.26], ["Ni", -8.74, -10.51, -5.26], ["Ni", -8.73, -15.74, 3.5], ["Ni", -7.0, -14.02, 0.0], ["Ni", -7.0, -12.29, 1.75], ["Ni", -5.26, -14.01, 1.76], ["Ni", -5.27, -12.27, 0.0], ["Ni", -6.99, -14.0, 3.51], ["Ni", -7.0, -12.27, 5.27], ["Ni", -5.26, -14.01, 5.24], ["Ni", -5.25, -12.28, 3.51], ["Ni", -7.0, -8.74, -1.77], ["Ni", -5.24, -10.51, -1.77], ["Ni", -5.26, -8.76, -3.51], ["Ni", -7.0, -8.74, 1.77], ["Ni", -5.24, -10.51, 1.77], ["Ni", -5.25, -8.75, 0.01], ["Ni", -7.0, -8.76, 5.26], ["Ni", -5.25, -10.51, 5.26], ["Ni", -5.26, -8.75, 3.51], ["Ni", -7.0, -10.51, 6.98], ["Ni", -7.0, -8.77, 8.74], ["Ni", -5.27, -3.51, -1.77], ["Ni", -5.27, -8.77, 7.0], ["Ni", -6.99, -7.01, -3.51], ["Ni", -7.0, -5.26, -1.79], ["Ni", -5.27, -7.0, -1.77], ["Ni", -5.28, -12.26, 7.0], ["Ni", -7.0, -5.27, 1.77], ["Ni", -5.27, -7.01, 1.78], ["Ni", -5.26, -5.26, 0.0], ["Ni", -7.01, -7.01, 3.52], ["Ni", -7.0, -5.25, 5.25], ["Ni", -5.27, -7.0, 5.25], ["Ni", -5.27, -5.27, 3.51], ["Ni", -6.99, -15.73, 1.75], ["Ni", -5.25, -7.0, 8.76], ["Ni", -5.27, -5.23, 7.01], ["Ni", -7.0, -1.75, 1.74], ["Ni", -5.25, -3.51, 1.75], ["Ni", -5.26, -1.76, -0.01], ["Ni", -7.0, -12.27, -1.74], ["Ni", -5.27, -14.01, -1.74], ["Ni", -5.24, -12.24, -3.51], ["Ni", -7.0, -8.73, -5.26], ["Ni", -5.24, -10.51, -5.25], ["Ni", -5.25, -15.74, 3.5], ["Ni", -3.51, -12.26, 1.79], ["Ni", -1.77, -14.01, 1.77], ["Ni", -1.76, -12.25, 0.01], ["Ni", -3.52, -14.02, 3.51], ["Ni", -3.51, -12.26, 5.23], ["Ni", -1.77, -14.01, 5.23], ["Ni", -1.79, -12.26, 3.51], ["Ni", -3.51, -10.5, -3.51], ["Ni", -3.51, -8.77, -1.77], ["Ni", -1.78, -10.51, -1.77], ["Ni", -1.78, -8.77, -3.51], ["Ni", -3.51, -8.77, 1.78], ["Ni", -1.78, -10.51, 1.78], ["Ni", -1.77, -8.77, 0.0], ["Ni", -3.53, -10.51, 3.51], ["Ni", -3.51, -8.77, 5.24], ["Ni", -1.77, -10.51, 5.24], ["Ni", -1.77, -8.77, 3.51], ["Ni", -3.51, -8.76, 8.75], ["Ni", -1.73, -3.5, -1.74], ["Ni", -1.74, -8.74, 7.0], ["Ni", -3.51, -5.25, -1.75], ["Ni", -1.76, -7.01, -1.75], ["Ni", -1.76, -12.26, 7.0], ["Ni", -3.5, -5.26, 1.75], ["Ni", -1.75, -7.01, 1.75], ["Ni", -1.74, -5.24, 0.0], ["Ni", -3.51, -5.25, 5.26], ["Ni", -1.74, -7.01, 5.27], ["Ni", -1.74, -5.25, 3.5], ["Ni", -3.51, -15.75, 1.76], ["Ni", -1.75, -7.01, 8.74], ["Ni", -1.75, -5.27, 7.01], ["Ni", -3.51, -1.74, 1.76], ["Ni", -1.74, -3.5, 1.74], ["Ni", -1.74, -1.77, -0.01], ["Ni", -3.51, -12.25, -1.77], ["Ni", -1.75, -14.01, -1.75], ["Ni", -1.77, -12.25, -3.5], ["Ni", -3.51, -8.75, -5.26], ["Ni", -1.77, -10.51, -5.25], ["Ni", -1.77, -15.75, 3.5], ["Ni", -0.01, -12.25, 1.76], ["Ni", -12.25, -14.01, 1.75], ["Ni", -12.25, -12.26, 0.01], ["Ni", -0.01, -12.26, 5.25], ["Ni", -12.25, -14.01, 5.24], ["Ni", -12.24, -12.26, 3.5], ["Ni", -0.01, -8.76, -1.75], ["Ni", -12.24, -10.51, -1.75], ["Ni", -12.25, -8.75, -3.51], ["Ni", 0.0, -8.76, 1.75], ["Ni", -12.24, -10.51, 1.75], ["Ni", -12.23, -8.74, 0.0], ["Ni", -14.0, -8.74, 5.27], ["Ni", -12.24, -10.51, 5.25], ["Ni", -12.24, -8.75, 3.5], ["Ni", 0.0, -8.75, 8.75], ["Ni", -12.26, -3.5, -1.75], ["Ni", -12.25, -8.73, 7.0], ["Ni", 0.0, -5.24, -1.74], ["Ni", -12.23, -7.01, -1.74], ["Ni", -12.25, -12.27, 7.0], ["Ni", -14.0, -5.24, 1.73], ["Ni", -12.23, -7.01, 1.73], ["Ni", -12.24, -5.25, -0.01], ["Ni", 0.0, -5.28, 5.28], ["Ni", -12.25, -7.01, 5.28], ["Ni", -12.25, -5.26, 3.5], ["Ni", -14.0, -7.01, 7.01], ["Ni", 0.0, -15.78, 1.74], ["Ni", -12.25, -7.01, 8.73], ["Ni", -12.25, -5.29, 7.01], ["Ni", -13.99, -3.51, -0.01], ["Ni", -14.0, -1.77, 1.73], ["Ni", -12.26, -3.5, 1.73], ["Ni", -12.26, -1.76, -0.01], ["Ni", 0.0, -12.26, -1.75], ["Ni", -12.25, -14.02, -1.74], ["Ni", -12.25, -12.27, -3.5], ["Ni", -0.01, -8.75, -5.26], ["Ni", -12.25, -10.51, -5.25], ["Ni", -12.25, -15.77, 3.5]]}, "notes_on_the_results": {"doubts": ["In PBEsol and r²SCAN a higher range of η moves the value by over 20%.", "The perfect crystal should give zero, but gives 4.2 µΩ·cm in LDA, as the fit can take low transitions between a crystal's own bands for scattering. This value may be too high by about as much.", "The methods differ by over 30%.", "Any ferromagnetism of this crystal is weak, depends on the functional, and may not be the real crystal's."]}, "run_times": ["relaxations with the learned potential PET-MAD, and not DFT, 4 runs (208 atoms): 27 to 84 s each on 4 vCPUs (AMD EPYC, Intel Xeon).", "PBEsol test for moments, in VASP, 4 runs (208 atoms): 2,523 to 4,372 s each on 32 vCPUs (AMD EPYC).", "PBEsol relaxation, in VASP, 4 runs (208 atoms): 1,809 to 4,600 s each on 32 vCPUs (AMD EPYC, Intel Xeon).", "r²SCAN single point with optical matrix elements, in VASP, 6 runs (208 atoms): 9,634 to 16,042 s each on 32 vCPUs (AMD EPYC, Intel Xeon).", "PBEsol single point with optical matrix elements, in VASP, 6 runs (208 atoms): 5,521 to 10,701 s each on 32 vCPUs (AMD EPYC, Intel Xeon).", "LDA single point with optical matrix elements, in VASP, 6 runs (208 atoms): 4,674 to 11,042 s each on 32 vCPUs (AMD EPYC, Intel Xeon)."]}